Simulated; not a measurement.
{"formula": "Ba3Ta2O7", "space_group": "I4/mmm", "property": "shifts of the vibrations at Γ with pressure", "method": {"name": "harmonic modes at Γ, from force constants by perturbation theory in r²SCAN, in cells with 2% less and more volume, with the shape and atoms relaxed", "program": "The DFT code, with our own scripts for the modes and their slopes", "known_error": "In our only test on a metal, Sb, the slope was nearly twice the measured one, while in 14 insulators without moments, half of 62 measured slopes, all under 10 cm⁻¹ per GPa, were met within 0.4."}, "notes": ["A Grüneisen parameter is −d ln ν/d ln V, and a slope is that times the frequency over the bulk modulus, both at zero pressure and 0 K.", "In our tests, two codes' Grüneisen parameters differed by up to 0.15 for lines above 170 cm⁻¹, and mostly by up to 0.4 for those from 90 to 150, and none under 90 was compared. For a line near 90 cm⁻¹ that pressure softens fast, they were −5.9 and −4.4.", "In our tests on 20 non-magnetic metals in r²SCAN, 1.5 times the k-points along each axis changed the highest line's Grüneisen parameter by 3% or less in 18, and by 10 and 14% in the other two.", "The k-points can move a metal's low modes far: in our tests a denser mesh raised one by half in one metal, and made a large imaginary one real in another.", "The values leave out spin–orbit coupling."], "caution": "Some of these results are doubtful; see the notes after them.", "values": {"highest_mode_slope_cm-1_per_GPa": 8.2, "highest_mode_gruneisen_parameter": 2.17, "least_gruneisen_parameter_of_modes_from_50_cm-1": 0.03, "modes": [{"frequency_cm-1": 67, "symmetry": "Eg", "allowed_in": "Raman", "gruneisen_parameter": 0.3, "slope_cm-1_per_GPa": 0.1, "kinetic_energy_and_motion": "Ba 52%, Ta 39%"}, {"frequency_cm-1": 84, "symmetry": "Eu", "allowed_in": "infrared", "gruneisen_parameter": 2.2, "slope_cm-1_per_GPa": 1.2, "kinetic_energy_and_motion": "Ba 96%"}, {"frequency_cm-1": 117, "symmetry": "Eg", "allowed_in": "Raman", "gruneisen_parameter": 2.4, "slope_cm-1_per_GPa": 1.9, "kinetic_energy_and_motion": "Ba 48%, Ta 43%"}, {"frequency_cm-1": 121, "symmetry": "Eu", "allowed_in": "infrared", "gruneisen_parameter": 2.2, "slope_cm-1_per_GPa": 1.8, "kinetic_energy_and_motion": "Ba 56%, Ta 35%"}, {"frequency_cm-1": 122, "symmetry": "A1g", "allowed_in": "Raman", "gruneisen_parameter": 2.5, "slope_cm-1_per_GPa": 2.0, "kinetic_energy_and_motion": "Ba 88%"}, {"frequency_cm-1": 127, "symmetry": "A2u", "allowed_in": "infrared", "gruneisen_parameter": 1.8, "slope_cm-1_per_GPa": 1.6, "kinetic_energy_and_motion": "Ba 100%"}, {"frequency_cm-1": 134, "symmetry": "A2u", "allowed_in": "infrared", "gruneisen_parameter": 2.9, "slope_cm-1_per_GPa": 2.6, "kinetic_energy_and_motion": "Ba 53%, Ta 38%"}, {"frequency_cm-1": 159, "symmetry": "A1g", "allowed_in": "Raman", "gruneisen_parameter": 1.6, "slope_cm-1_per_GPa": 1.7, "kinetic_energy_and_motion": "Ta 77%"}, {"frequency_cm-1": 228, "symmetry": "Eg", "allowed_in": "Raman", "gruneisen_parameter": 0.93, "slope_cm-1_per_GPa": 1.4, "kinetic_energy_and_motion": "O 93%"}, {"frequency_cm-1": 232, "symmetry": "Eu", "allowed_in": "infrared", "gruneisen_parameter": 0.96, "slope_cm-1_per_GPa": 1.5, "kinetic_energy_and_motion": "O 95%"}, {"frequency_cm-1": 342, "symmetry": "Eu", "allowed_in": "infrared", "gruneisen_parameter": 0.67, "slope_cm-1_per_GPa": 1.6, "kinetic_energy_and_motion": "O 97%"}, {"frequency_cm-1": 355, "symmetry": "Eu", "allowed_in": "infrared", "gruneisen_parameter": 0.91, "slope_cm-1_per_GPa": 2.2, "kinetic_energy_and_motion": "O 88%"}, {"frequency_cm-1": 356, "symmetry": "B2u", "allowed_in": "neither Raman nor infrared", "gruneisen_parameter": 0.57, "slope_cm-1_per_GPa": 1.4, "kinetic_energy_and_motion": "O 100%"}, {"frequency_cm-1": 361, "symmetry": "Eg", "allowed_in": "Raman", "gruneisen_parameter": 0.89, "slope_cm-1_per_GPa": 2.2, "kinetic_energy_and_motion": "O 91%"}, {"frequency_cm-1": 364, "symmetry": "B1g", "allowed_in": "Raman", "gruneisen_parameter": 0.6, "slope_cm-1_per_GPa": 1.5, "kinetic_energy_and_motion": "O 100%"}, {"frequency_cm-1": 374, "symmetry": "A2u", "allowed_in": "infrared", "gruneisen_parameter": 1.1, "slope_cm-1_per_GPa": 2.8, "kinetic_energy_and_motion": "O 79%, Ta 21%; stretches Ta–O"}, {"frequency_cm-1": 427, "symmetry": "A2u", "allowed_in": "infrared", "gruneisen_parameter": 1.97, "slope_cm-1_per_GPa": 5.7, "kinetic_energy_and_motion": "O 100%; stretches Ta–O"}, {"frequency_cm-1": 438, "symmetry": "A1g", "allowed_in": "Raman", "gruneisen_parameter": 0.03, "slope_cm-1_per_GPa": 0.1, "kinetic_energy_and_motion": "O 88%"}, {"frequency_cm-1": 487, "symmetry": "A1g", "allowed_in": "Raman", "gruneisen_parameter": 1.32, "slope_cm-1_per_GPa": 4.4, "kinetic_energy_and_motion": "O 99%; stretches Ta–O"}, {"frequency_cm-1": 546, "symmetry": "A2u", "allowed_in": "infrared", "gruneisen_parameter": 1.99, "slope_cm-1_per_GPa": 7.4, "kinetic_energy_and_motion": "O 100%; stretches Ta–O"}, {"frequency_cm-1": 548, "symmetry": "Eg", "allowed_in": "Raman", "gruneisen_parameter": 2.27, "slope_cm-1_per_GPa": 8.5, "kinetic_energy_and_motion": "O 98%; stretches Ta–O"}, {"frequency_cm-1": 555, "symmetry": "Eu", "allowed_in": "infrared", "gruneisen_parameter": 2.17, "slope_cm-1_per_GPa": 8.2, "kinetic_energy_and_motion": "O 98%; stretches Ta–O"}], "bulk_modulus_GPa": 147, "percent_change_of_axes_for_1_percent_of_volume": {"a": 0.3, "c": 0.41}}, "structure": {"cell": {"a": 4.082, "c": 21.663}, "sites": [["Ba", "2a", 0, 0, 0], ["Ba", "4e", 0, 0, 0.1864], ["Ta", "4e", 0, 0, 0.4051], ["O", "2b", 0, 0, 0.5], ["O", "4e", 0, 0, 0.3102], ["O", "8g", 0, 0.5, 0.0948]], "relaxed_in": "r²SCAN", "starting_structure": "a calculated one from the Alexandria database"}, "ground_state": {"method": "r²SCAN", "program": "dft", "energy_above_hull_meV_per_atom": 44, "magnetic_order": "none"}, "notes_on_the_results": {"notes": ["If it's really a metal, free electrons largely hide the infrared lines.", "A separate calculation of its harmonic spectrum, by frozen waves, found no imaginary mode at its own wavevectors."]}, "run_times": {"this_property": ["r²SCAN relaxation in a fixed cell, 5 runs (12 atoms, 576 k-points): from 12 s (1 step) to 20 s (4 steps) on 16 vCPUs (Intel Xeon), summing to 79 s.", "r²SCAN DFPT Γ-point phonons with their ground state, 3 runs (12 atoms, 576 k-points): 13 to 34 min each on 16 vCPUs, summing to 81 min.", "Together these used 22 vCPU-hours."]}}